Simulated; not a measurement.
{"formula": "CrNiPdPt", "space_group": "I-4m2", "property": "magnetocrystalline anisotropy and orbital moments", "method": {"name": "r²SCAN with spin–orbit coupling, in the projected form, by second variation, summed by tetrahedra", "program": "dft", "known_error": "On 20 ferromagnetic metals in our tests, given their measured structures and orders, it had the measured easy direction for 16 and the anisotropy constant within a factor of two for 10, but another order can reverse its sign. r²SCAN has no unique form for spins that can tilt. On 60 random magnets with small cells, in the DFT code but with smearing, older PAW data and coarser k-meshes, the spin–orbit part in its multicollinear form, which we trust less, differed from the projected form's by a median of 21%, and had the other sign for 6. In the projected form, second variation came within 10% of self-consistent runs for 56 of the 58 of those that had both."}, "notes": ["The anisotropy is for 0 K, and includes the dipolar energy. We haven't tested the orbital moments against measurements.", "The remaining notes are on the crystal's structure and ground state.", "r²SCAN puts the magnetic metals Cr, Fe and Co too low in energy beside many of their compounds, so one that has been made can seem unstable, most of all where that element is among its competing phases.", "r²SCAN can give a metal moments that are too large, or that the real one lacks, and can choose the wrong order."], "caution": "Some of these results are doubtful; see the notes after them.", "structure": {"cell": {"a": 3.849, "c": 7.368}, "sites": [["Cr", "2a", 0, 0, 0], ["Ni", "2b", 0, 0, 0.5], ["Pd", "2c", 0, 0.5, 0.25], ["Pt", "2d", 0, 0.5, 0.75]], "relaxed_in": "r²SCAN", "starting_structure": "a calculated one from the Alexandria database"}, "values": {"anisotropy_constant_MJ_per_m3": 0.11, "anisotropy_energy_meV_per_magnetic_atom": 0.019, "easy_axis": "c", "hard_axis": "[110]", "direction_is_clear_of_the_k_point_error": false, "orbital_moments_μB": {"spins along c": {"Cr": 0.02, "Ni": 0.043}, "spins along [1 −1 0]": {"Cr": 0.031, "Ni": 0.043}}}, "ground_state": {"method": "r²SCAN", "program": "dft", "energy_above_hull_meV_per_atom": 60, "magnetic_order": "antiferromagnetic"}, "notes_on_the_results": {"notes": ["In the calculated order, spins are opposed in half of the Cr–Ni pairs at 2.72 Å and in none at 3.68 Å. The real crystal's pattern can be another.", "Spin–orbit coupling is added to the collinear state by second variation. In r²SCAN the spin moments within atomic spheres are Cr ±3.07, Ni ±0.81 μB. The magnetic atoms are taken to be those of Cr and Ni.", "The easiest direction comes out as c. Spins along [1 −1 0] cost 0.0185 meV per magnetic atom more, and along [110], the hardest, 0.1975. The barrier between the first two is K = 0.109 MJ/m³, to within about 0.095 from the k-points and how they are summed. K is too near its error, so which direction is easier isn't settled. The order has less symmetry than the crystal, and this is for the domain whose spins are reversed by the shortest step along [1 −1 1] and kept by that along [111].", "In meV per magnetic atom, the energy along [1 −1 0] less that along c is made of +0.0033 from spin–orbit coupling in second variation with smearing, −0.0200 from removing the smearing and +0.0352 from the dipolar fields between the atoms (without a sample's shape). Half the change in each element's spin–orbit energy is Cr −0.1292, Ni −0.0313, Pd −0.1386, Pt +0.3105. That splits what two elements cause together equally between them, and would add up to the first part if second order were exact. The shares leave out what removing the smearing adds, so they are at best a rough guide to which element causes the anisotropy.", "Orbital moments are means over a site's atoms, projected on orthogonalised (Löwdin) atomic orbitals, in second variation, and positive where parallel to the atom's spin.", "The elements' parts nearly cancel, so second variation may be far off a self-consistent result.", "The dipolar part is summed over the spin density of the run without spin–orbit coupling. It leaves out each atom's field on itself, taking an atom to be all the points that lie nearest to it. With touching spheres as the atoms, it would be +0.0345 meV per magnetic atom, in place of +0.0352.", "In its projected form, r²SCAN sees the spin density only along the direction that is being tested, so a tilt of the spins away from that direction has no exchange field.", "The finest k-mesh has 10,368 points. The directions' energies are summed on it by tetrahedra, which have no smearing but converge more slowly with the k-mesh. The density, the spin and orbital moments and the elements' shares have a Gaussian smearing of 0.1 eV. The PAW data and the cutoff, of 627 eV, are the defaults of the DFT code."]}, "run_times": {"this_property": ["r²SCAN single point (8 atoms, 384 k-points, spin-polarised): 1.9 min on 4 vCPUs (Intel Xeon).", "NumPy and SciPy, dipolar sum over the spin density: 5 s on 4 vCPUs (Intel Xeon).", "r²SCAN single point with force-theorem magnetic anisotropy, continued from the converged state, 2 runs (8 atoms, 384 k-points, spin-polarised): 17 min (3,072-point k-mesh for the non-self-consistent bands) and 47 min (10,368-point k-mesh for the non-self-consistent bands) on 4 vCPUs (Intel Xeon).", "Together these used 4.4 vCPU-hours."]}}